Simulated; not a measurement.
{"formula": "Nb2Ru3Ir3", "space_group": "Pmmm", "property": "electric field gradients and quadrupole couplings", "method": {"name": "r²SCAN", "program": "dft", "known_error": "These runs use's own PAW data, which differ from the ground state's."}, "notes": ["The gradients are for atoms at rest. Vzz is the tensor's principal value of largest size. A coupling is the size of eQVzz/h, for the isotope's tabulated quadrupole moment Q (Stone, IAEA, INDC(NDS)-0833, 2021). A site's number counts its element's sites in the structure's order.", "Spin–orbit coupling is left out, which can move the gradients at and beside Ir. In our tests it moved some heavy elements' by next to nothing, and Bi's in Bi₂Se₃ by over half."], "caution": "Some of these results are doubtful; see the notes after them.", "structure": {"cell": {"a": 3.886, "b": 3.886, "c": 7.761}, "sites": [["Nb", "2q", 0, 0, 0.2479], ["Ru", "1b", 0.5, 0, 0], ["Ru", "1d", 0.5, 0, 0.5], ["Ru", "1e", 0, 0.5, 0], ["Ir", "1g", 0, 0.5, 0.5], ["Ir", "2t", 0.5, 0.5, 0.2502]], "relaxed_in": "r²SCAN", "starting_structure": "a calculated one from the Alexandria database"}, "values": {"sites": {"Nb": {"Vzz_1e21_V_per_m2": 0.75, "asymmetry": 0.79, "isotope": "93Nb", "quadrupole_coupling_size_MHz": 5.79, "highest_NQR_line_MHz": 0.915}, "Ru1": {"Vzz_1e21_V_per_m2": -0.92, "asymmetry": 0.36, "isotope": "101Ru", "quadrupole_coupling_size_MHz": 10.3, "highest_NQR_line_MHz": 3.01}, "Ru2": {"Vzz_1e21_V_per_m2": null}, "Ru3": {"Vzz_1e21_V_per_m2": 1.3, "asymmetry": 0.52, "isotope": "101Ru", "quadrupole_coupling_size_MHz": 14.4, "highest_NQR_line_MHz": 4.14}, "Ir1": {"Vzz_1e21_V_per_m2": 1.85, "asymmetry": 0.98, "isotope": "191Ir", "quadrupole_coupling_size_MHz": 36.5, "highest_NQR_line_MHz": 21.0}, "Ir2": {"Vzz_1e21_V_per_m2": -2.86, "asymmetry": 0.56, "Vzz_axis": "along c", "isotope": "191Ir", "quadrupole_coupling_size_MHz": 56.3, "highest_NQR_line_MHz": 29.6}}}, "ground_state": {"method": "r²SCAN", "program": "dft", "energy_above_hull_meV_per_atom": 4, "magnetic_order": "none"}, "notes_on_the_results": {"notes": ["In 10²¹ V/m², Vzz comes out as −0.17 (asymmetry 0.19) at Ru2. That isn't given as a value, since it changes much with the k-points.", "At Ir1, a coarser mesh of k-points changes the gradient by 8%.", "By Löwdin's projections in the DFT code, Ir1's d orbitals hold 7.87 electrons, and dxy + dx²−y² − (dxz + dyz)/2 − dz² is −0.03, with z along the axis of Vzz; Ir2's d orbitals hold 7.86 electrons, and dxy + dx²−y² − (dxz + dyz)/2 − dz² is +0.04, with z along the axis of Vzz. These counts move charge from anions to cations, so they compare only between sites with like neighbours, and to about 0.03 electron. A positive imbalance makes Vzz more positive, but uneven p orbitals, which aren't counted, often outweigh it.", "The gradient at Ir1 and Ir2 is less sure than the known error says.", "At Nb, Ru1 and Ru3, a coarser mesh of k-points may change the gradient by up to a quarter, or by 0.04 × 10²¹ V/m² where it is small.", "Where the asymmetry is near 1, Vzz's sign and axis say little."]}, "run_times": {"this_property": ["r²SCAN single point with electric field gradients (8 atoms, 3,328 k-points): 3.7 min on 4 vCPUs (Intel Xeon).", "r²SCAN single point with electric field gradients on a coarser k-mesh as a check (8 atoms, 1,568 k-points): 66 s on 4 vCPUs (Intel Xeon).", "r²SCAN single point (8 atoms, 800 k-points): 29 s on 4 vCPUs (AMD EPYC).", "Together these used 21 vCPU-minutes."]}}